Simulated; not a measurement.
{"formula": "Ca2MgSi2O7", "space_group": "P-42_1m", "property": "the electronic and static permittivities, Born charges and optical vibrations at Γ", "method": {"name": "the dielectric response, starting from the crystal as relaxed in r²SCAN", "program": "our DFT code", "run_in": "r²SCAN", "as_run": ["Our DFT code calculated the response to a field and the vibrations at Γ by perturbation theory in r²SCAN, for the relaxed crystal."], "by_quantity": ["birefringence: r²SCAN, of the electrons alone, at long wavelengths; in size", "refractive index: r²SCAN, of the electrons alone, at long wavelengths"], "in_general": "Perturbation theory gives the electronic permittivity and, except in most magnets, the Born charges. Where it can't take the ground state's functional, another stands in. Harmonic vibrations give the ions' part. Against measurements, r²SCAN's electronic permittivity was typically 5% off (HSE06's 2%), at worst 31% high or 66% low, and the top frequency 3%. Across 120 crystals, r²SCAN's static permittivity was typically 4% off below 20, and 21% above. Our DFT code gives the electrons' response and force constants. A repeat uses VASP. Our own scripts take slopes where runs give only forces or Berry phases, impose symmetry and sum rules, find the modes, and apply Gonze and Lee's formulas."}, "notes": ["Our DFT code calculated the response to a field and the vibrations at Γ by perturbation theory in r²SCAN, for the relaxed crystal."], "values": {"electronic_permittivity": 2.75, "static_permittivity": 10.7, "refractive_index": 1.659, "birefringence": 0.008, "lowest_optical_vibration_at_Γ_in_cm⁻¹": 44, "highest_vibration_at_Γ_without_the_longitudinal_shift_in_cm⁻¹": 1025, "highest_vibration_at_Γ_with_the_longitudinal_shift_in_cm⁻¹": 1095}, "structure": {"cell": {"a": 7.821, "c": 4.984}, "sites": [["Ca", "4e", 0.1682, 0.6682, 0.4956], ["Mg", "2a", 0, 0, 0], ["Si", "4e", 0.3591, 0.8591, 0.0689], ["O", "2c", 0, 0.5, 0.8143], ["O", "4e", 0.3582, 0.8582, 0.7477], ["O", "8f", 0.0819, 0.1847, 0.7812]], "relaxed_in": "r²SCAN", "starting_structure": "a calculated one from the Materials Project"}, "notes_on_the_results": {"notes": ["Electronic permittivity ε∞, with the ions held: 2.74 in the plane of a and b and 2.77 along c, with a mean of 2.75. Well below the gap and above the vibrations, the mean gives a refractive index of 1.659, and the birefringence is 0.008, with the higher index for a field along c.", "Born charges in e, as means over directions: Ca +2.40 (principal values +2.10, +2.38 and +2.71), Mg +1.93 (principal values +1.61, +2.09 and +2.09), Si +2.82, O1 −1.89 (principal values −2.79, −1.56 and −1.31), O2 −1.75 (principal values −2.23, −1.60 and −1.42), O3 −1.74 (principal values −2.01, −1.69 and −1.52).", "Static permittivity, with the ions free and the cell held: 12.5 in the plane of a and b and 7.14 along c, with a mean of 10.7. Of the 7.94 that the ions add to the mean, 4.17 comes from the vibration at 126 cm⁻¹ (kinetic energy 49% Ca and 41% O). The lowest vibration that adds 0.1 or more is at 70 cm⁻¹ (55% O and 30% Ca), and adds 0.35. The polar vibrations' mean frequency, weighted by what each adds and taken over inverse squares, is 144 cm⁻¹.", "Optical vibrations at Γ, without the longitudinal shift, run from 44 to 1025 cm⁻¹, and number 69. The lowest one's kinetic energy is 49% Ca and 47% O, and the highest one's 76% O and 24% Si. With the field that a long polar wave brings, the highest frequency in any direction is 1095 cm⁻¹, and that vibration's kinetic energy is 52% O and 48% Si."]}, "run_times": {"this_calculation": ["Our DFT code, r²SCAN DFPT Γ-point phonons, permittivity and Born charges with their ground state (24 atoms, 45 k-points): 4.1 min on 16 vCPUs (AMD EPYC)."]}}